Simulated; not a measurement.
{"material": "amorphous Y₀.₉Al₀.₁O₁.₅ on Ge", "family": "amorphous insulators on silicon, germanium and other cubic channels", "design": {"channel": "Ge", "host": "Y", "guest": "Al", "share": 0.1, "nitrogen": 0}, "what": "one periodic stack of amorphous Y₀.₉Al₀.₁O₁.₅ and Ge(001), with two interfaces", "formula": "Al5Y45Ge88O91", "method": "A stack is periodic, with two abrupt interfaces on Ge(001), and has no native oxide, interlayer, hydrogen or fixed charge. The insulator has just enough extra anions to take the electrons of the faces' cut bonds. The insulator was melted and quenched between the faces by the learned potential PET-MAD, with every mass set to 25 u, under restraints that keep the channel whole, its back bonds free of anions, the anions apart and the film unpolarised. Then r²SCAN relaxed it for up to about eight steps at one k-point, with the channel's inner planes held, and lined up the two sides by the potentials at their atoms. The insulator's edges are medians over 6 cells of the glass alone, which PET-MAD quenched and r²SCAN relaxed. They are from PBE0 with 1/ε∞ of exact exchange, in one snapshot of PET-MAD's zero-point and 300 K vibrations. The channel's edges are HSE06's at r²SCAN's lattice, with the valence edge raised as spin–orbit coupling raises r²SCAN's. The code is our DFT code, but for the channel's lattice and spin–orbit shift and the glass's ε∞, which are VASP's.", "check_against_measurements": {"summary": "This method failed its check, against internal photoemission from one group on 12 channels and photoemission from seven groups on silicon. Between channels, a change in the insulator's conduction edge over the channel's valence edge was 0.68 eV off (root mean square), where 0.5 was allowed and predicting no change gives 0.70. A change of insulator was 0.69 eV off for electrons, against 0.64, and 0.87 for holes, against 0.92. Without silica, both were about twice as far off as predicting no change. Against internal photoemission, the conduction edges of insulators other than silica lay 0.5 eV too low on silicon, on average, and 0.5 eV too high on germanium. Barriers for holes were 0.7 eV too high on average, and Al₂O₃'s and HfO₂'s on silicon 0.9 to 2.3 eV too high. Nine of the alloy channels weren't compared, SiGe among them. The channel's gap, which the barrier for electrons subtracts, is unchecked, as are the density, the permittivity and the bonds.", "properties": {}}, "caveats": ["The potential feels no long-range field, and it sets where the ions near the interface end up, and so the interface's dipole. Melting eight pairs again in r²SCAN moved their mean barriers by up to 0.7 eV, and the standard errors leave that out.", "A stack has a gap if r²SCAN gives it over 0.3 eV at its one k-point. The others are averaged in, and the mean is unsound if they are the majority.", "By our own rule, a cell is partly crystallised if its cations' strongest Bragg peak is over half a perfect crystal's. Glassy ones have 0.15 to 0.4 of it, and some lie between.", "The hybrid's gaps of these glasses can miss those of real films by about 2 eV either way. Silica's is 9.9 eV against a measured 8.9 (Afanas'ev and Stesmans, 2000)."], "this_stack": {"electron_barrier_ev": 2.91, "hole_barrier_ev": 2.315, "r2scan_gap_at_one_k_point_ev": 0.888}, "mean_of_all_stacks": {"electron_barrier_ev": 2.796, "hole_barrier_ev": 2.43, "percent_with_a_gap": 90.0}, "partly_crystallised": false, "strongest_bragg_peak_of_the_cations": 0.34, "mean_atom_of_the_channel_faces": {"bonds_to_insulator_anions": 2.0, "bonds_to_insulator_cations": 0.0, "bonds_along_the_face": 0.0, "share_with_under_four_bonds": 0.0}, "largest_force_left_ev_angstrom": 0.079, "quench_ps": 13.8, "structure_from_learned_potential": {"lattice_angstrom": [[11.361, 0.0, 0.0], [0.0, 11.361, 0.0], [0.0, 0.0, 32.819]], "sites_fractional": [["Ge", 0.038, 0.0301, 0.436], ["Ge", 0.2441, 0.2503, 0.4346], ["Ge", 0.0156, 0.5537, 0.4406], ["Ge", 0.241, 0.7553, 0.4402], ["Ge", 0.5234, 0.0278, 0.4265], ["Ge", 0.7415, 0.2458, 0.4238], ["Ge", 0.5403, 0.5062, 0.4397], ["Ge", 0.7338, 0.7443, 0.4314], ["Ge", 0.123, 0.3946, 0.3967], ["Ge", 0.3743, 0.1366, 0.3884], ["Ge", 0.139, 0.8868, 0.3908], ["Ge", 0.383, 0.6246, 0.3999], ["Ge", 0.6274, 0.3853, 0.3847], ["Ge", 0.8879, 0.1244, 0.3905], ["Ge", 0.6252, 0.8776, 0.387], ["Ge", 0.8819, 0.641, 0.3898], ["Ge", 0.0064, 0.2601, 0.3489], ["Ge", 0.2575, 0.0066, 0.3457], ["Ge", 0.008, 0.761, 0.3471], ["Ge", 0.2556, 0.5055, 0.3508], ["Ge", 0.5011, 0.2558, 0.3451], ["Ge", 0.7571, 0.0016, 0.3466], ["Ge", 0.4955, 0.7482, 0.3485], ["Ge", 0.76, 0.5095, 0.3459], ["Ge", 0.125, 0.125, 0.3029], ["Ge", 0.375, 0.375, 0.3029], ["Ge", 0.125, 0.625, 0.3029], ["Ge", 0.375, 0.875, 0.3029], ["Ge", 0.625, 0.125, 0.3029], ["Ge", 0.875, 0.375, 0.3029], ["Ge", 0.625, 0.625, 0.3029], ["Ge", 0.875, 0.875, 0.3029], ["Ge", 0.0, 0.0, 0.2596], ["Ge", 0.25, 0.25, 0.2596], ["Ge", 0.0, 0.5, 0.2596], ["Ge", 0.25, 0.75, 0.2596], ["Ge", 0.5, 0.0, 0.2596], ["Ge", 0.75, 0.25, 0.2596], ["Ge", 0.5, 0.5, 0.2596], ["Ge", 0.75, 0.75, 0.2596], ["Ge", 0.125, 0.375, 0.2164], ["Ge", 0.375, 0.125, 0.2164], ["Ge", 0.125, 0.875, 0.2164], ["Ge", 0.375, 0.625, 0.2164], ["Ge", 0.625, 0.375, 0.2164], ["Ge", 0.875, 0.125, 0.2164], ["Ge", 0.625, 0.875, 0.2164], ["Ge", 0.875, 0.625, 0.2164], ["Ge", 0.0, 0.25, 0.1731], ["Ge", 0.25, 0.0, 0.1731], ["Ge", 0.0, 0.75, 0.1731], ["Ge", 0.25, 0.5, 0.1731], ["Ge", 0.5, 0.25, 0.1731], ["Ge", 0.75, 0.0, 0.1731], ["Ge", 0.5, 0.75, 0.1731], ["Ge", 0.75, 0.5, 0.1731], ["Ge", 0.125, 0.125, 0.1298], ["Ge", 0.375, 0.375, 0.1298], ["Ge", 0.125, 0.625, 0.1298], ["Ge", 0.375, 0.875, 0.1298], ["Ge", 0.625, 0.125, 0.1298], ["Ge", 0.875, 0.375, 0.1298], ["Ge", 0.625, 0.625, 0.1298], ["Ge", 0.875, 0.875, 0.1298], ["Ge", 0.9962, 0.0053, 0.0848], ["Ge", 0.2535, 0.2482, 0.0866], ["Ge", 0.9974, 0.5044, 0.0844], ["Ge", 0.2461, 0.7564, 0.087], ["Ge", 0.5056, 0.9948, 0.086], ["Ge", 0.7575, 0.2439, 0.0834], ["Ge", 0.5104, 0.4904, 0.089], ["Ge", 0.7616, 0.7386, 0.0882], ["Ge", 0.1314, 0.383, 0.0449], ["Ge", 0.3796, 0.1196, 0.0439], ["Ge", 0.1199, 0.8795, 0.0425], ["Ge", 0.387, 0.6284, 0.0539], ["Ge", 0.6327, 0.3704, 0.042], ["Ge", 0.8812, 0.1264, 0.0343], ["Ge", 0.6371, 0.8596, 0.0481], ["Ge", 0.8772, 0.6272, 0.037], ["Ge", 0.0387, 0.2542, 0.9951], ["Ge", 0.2338, 0.0205, 0.0009], ["Ge", 0.9969, 0.7681, 0.9936], ["Ge", 0.2831, 0.5019, 0.0094], ["Ge", 0.4841, 0.2633, 0.0011], ["Ge", 0.7693, 0.9564, 0.0012], ["Ge", 0.523, 0.7204, 0.0075], ["Ge", 0.7325, 0.5097, 0.9955], ["O", 0.3987, 0.1868, 0.8733], ["O", 0.5579, 0.7613, 0.8174], ["Al", 0.3366, 0.3173, 0.5271], ["O", 0.6447, 0.9963, 0.8774], ["O", 0.5256, 0.0762, 0.6641], ["O", 0.7823, 0.0788, 0.6943], ["O", 0.0448, 0.3599, 0.7507], ["O", 0.2102, 0.3786, 0.8164], ["Y", 0.2238, 0.2606, 0.7604], ["O", 0.443, 0.5821, 0.6198], ["O", 0.2107, 0.8459, 0.697], ["Y", 0.3007, 0.0231, 0.8533], ["O", 0.5237, 0.7754, 0.6826], ["Y", 0.7568, 0.4926, 0.5051], ["O", 0.4676, 0.2461, 0.5461], ["Al", 0.4042, 0.8928, 0.5094], ["Y", 0.0345, 0.4391, 0.8141], ["O", 0.1538, 0.129, 0.8842], ["Y", 0.7, 0.896, 0.8213], ["O", 0.3867, 0.9847, 0.5528], ["O", 0.2874, 0.5835, 0.9631], ["O", 0.8573, 0.0802, 0.7922], ["O", 0.0237, 0.0506, 0.7026], ["Y", 0.3424, 0.745, 0.6634], ["O", 0.2957, 0.8022, 0.6025], ["O", 0.1554, 0.4497, 0.6287], ["Y", 0.4644, 0.4875, 0.93], ["Y", 0.1224, 0.4592, 0.566], ["Y", 0.8265, 0.0206, 0.579], ["O", 0.728, 0.6364, 0.5492], ["Y", 0.5612, 0.4399, 0.7581], ["O", 0.0457, 0.3309, 0.9476], ["Y", 0.0634, 0.8106, 0.5219], ["Y", 0.6307, 0.253, 0.6704], ["O", 0.1354, 0.1484, 0.4574], ["O", 0.9192, 0.1813, 0.5552], ["O", 0.3286, 0.7521, 0.7658], ["Y", 0.5228, 0.7686, 0.752], ["O", 0.3469, 0.4603, 0.5507], ["Y", 0.0505, 0.4055, 0.686], ["Y", 0.5303, 0.4018, 0.585], ["O", 0.7504, 0.4786, 0.7969], ["O", 0.8886, 0.8352, 0.5544], ["O", 0.1913, 0.2789, 0.5425], ["O", 0.9241, 0.287, 0.8388], ["O", 0.3844, 0.3891, 0.9912], ["O", 0.3359, 0.1007, 0.7306], ["O", 0.65, 0.2705, 0.7382], ["O", 0.2306, 0.3061, 0.693], ["Y", 0.8961, 0.9555, 0.7439], ["O", 0.0584, 0.8562, 0.7633], ["O", 0.1095, 0.6783, 0.4583], ["O", 0.662, 0.61, 0.4506], ["O", 0.4544, 0.7919, 0.9672], ["O", 0.4712, 0.9758, 0.4724], ["O", 0.8393, 0.7941, 0.793], ["O", 0.9442, 0.0433, 0.6285], ["Y", 0.5669, 0.8334, 0.91], ["O", 0.6798, 0.959, 0.9578], ["O", 0.9943, 0.4919, 0.8792], ["O", 0.6018, 0.5993, 0.9808], ["O", 0.8937, 0.8807, 0.9746], ["Y", 0.5093, 0.1197, 0.7686], ["Y", 0.3386, 0.1508, 0.6682], ["O", 0.9435, 0.5236, 0.4857], ["O", 0.919, 0.281, 0.6616], ["O", 0.703, 0.1727, 0.6111], ["O", 0.1469, 0.6512, 0.5518], ["Y", 0.5461, 0.0682, 0.5916], ["O", 0.5034, 0.4509, 0.6962], ["O", 0.2652, 0.9697, 0.9525], ["O", 0.6245, 0.1969, 0.8206], ["O", 0.223, 0.6696, 0.881], ["Y", 0.3332, 0.4451, 0.6605], ["Y", 0.1432, 0.533, 0.9149], ["Y", 0.2403, 0.9468, 0.7614], ["Y", 0.2806, 0.781, 0.9343], ["O", 0.7643, 0.8167, 0.476], ["O", 0.7811, 0.4486, 0.9505], ["Y", 0.8859, 0.6599, 0.5884], ["Y", 0.613, 0.5875, 0.6657], ["O", 0.4896, 0.6463, 0.8942], ["Y", 0.0152, 0.1129, 0.8364], ["O", 0.2573, 0.5951, 0.6934], ["O", 0.4732, 0.5331, 0.8113], ["O", 0.663, 0.0459, 0.5373], ["O", 0.2496, 0.0299, 0.6286], ["Y", 0.8176, 0.9878, 0.9088], ["O", 0.7897, 0.641, 0.6449], ["O", 0.5645, 0.4056, 0.8817], ["O", 0.2974, 0.4077, 0.9036], ["O", 0.0114, 0.9754, 0.485], ["O", 0.0824, 0.7151, 0.9536], ["O", 0.7761, 0.3061, 0.4713], ["O", 0.4919, 0.2312, 0.9492], ["Y", 0.6779, 0.8141, 0.5349], ["O", 0.1348, 0.9582, 0.5584], ["O", 0.9961, 0.764, 0.6383], ["O", 0.6477, 0.6171, 0.7345], ["Y", 0.6257, 0.5921, 0.8493], ["Y", 0.6284, 0.2172, 0.5086], ["O", 0.3332, 0.3037, 0.4734], ["Y", 0.7794, 0.2573, 0.7909], ["O", 0.9674, 0.6052, 0.7076], ["Al", 0.898, 0.7104, 0.6746], ["O", 0.8224, 0.8153, 0.7035], ["O", 0.0299, 0.6226, 0.7915], ["Y", 0.8891, 0.3488, 0.9056], ["O", 0.9322, 0.4754, 0.5755], ["Al", 0.2698, 0.9462, 0.5845], ["Y", 0.1447, 0.6881, 0.737], ["O", 0.796, 0.1767, 0.908], ["Y", 0.3481, 0.6563, 0.5612], ["O", 0.4073, 0.9881, 0.8002], ["Y", 0.0865, 0.9316, 0.652], ["O", 0.7172, 0.7651, 0.8768], ["O", 0.4462, 0.2886, 0.6336], ["O", 0.6227, 0.9372, 0.7523], ["O", 0.5589, 0.4353, 0.4864], ["O", 0.9385, 0.9449, 0.8606], ["Y", 0.83, 0.321, 0.5968], ["O", 0.1651, 0.1597, 0.9848], ["O", 0.4171, 0.2965, 0.7772], ["Y", 0.8327, 0.6291, 0.7606], ["O", 0.694, 0.3605, 0.5492], ["Y", 0.2666, 0.2243, 0.9225], ["Y", 0.3891, 0.3712, 0.8388], ["Y", 0.5968, 0.1913, 0.8869], ["Al", 0.9156, 0.1271, 0.6723], ["O", 0.2022, 0.8667, 0.8287], ["O", 0.4825, 0.7703, 0.5284], ["Y", 0.0799, 0.1286, 0.5287], ["O", 0.2696, 0.8249, 0.4894], ["O", 0.6263, 0.1418, 0.4431], ["O", 0.1665, 0.1028, 0.7961], ["O", 0.6661, 0.9172, 0.6072], ["Y", 0.6616, 0.9315, 0.6775], ["Y", 0.3574, 0.7328, 0.8357], ["O", 0.3876, 0.8691, 0.8857], ["O", 0.672, 0.414, 0.633], ["Y", 0.0238, 0.7936, 0.8267]]}, "structure_after_r2scan": {"lattice_angstrom": [[11.361, 0.0, 0.0], [0.0, 11.361, 0.0], [0.0, 0.0, 32.819]], "sites_fractional": [["Ge", 0.0277, 0.0199, 0.4324], ["Ge", 0.2342, 0.2366, 0.4327], ["Ge", 0.0061, 0.5374, 0.437], ["Ge", 0.2261, 0.7432, 0.4374], ["Ge", 0.5124, 0.0161, 0.4251], ["Ge", 0.7315, 0.2349, 0.4242], ["Ge", 0.5364, 0.4987, 0.4368], ["Ge", 0.7275, 0.7355, 0.4305], ["Ge", 0.1206, 0.386, 0.3953], ["Ge", 0.368, 0.1285, 0.3872], ["Ge", 0.1328, 0.879, 0.3888], ["Ge", 0.3774, 0.6194, 0.3994], ["Ge", 0.6243, 0.377, 0.3837], ["Ge", 0.8799, 0.1202, 0.3896], ["Ge", 0.621, 0.871, 0.3865], ["Ge", 0.8752, 0.6342, 0.3888], ["Ge", 0.0017, 0.2553, 0.3481], ["Ge", 0.252, 0.0008, 0.3442], ["Ge", 0.0025, 0.7548, 0.3459], ["Ge", 0.2521, 0.5011, 0.3497], ["Ge", 0.4964, 0.25, 0.3443], ["Ge", 0.7519, 0.9971, 0.3459], ["Ge", 0.4914, 0.7441, 0.3475], ["Ge", 0.7548, 0.5042, 0.345], ["Ge", 0.125, 0.125, 0.3029], ["Ge", 0.375, 0.375, 0.3029], ["Ge", 0.125, 0.625, 0.3029], ["Ge", 0.375, 0.875, 0.3029], ["Ge", 0.625, 0.125, 0.3029], ["Ge", 0.875, 0.375, 0.3029], ["Ge", 0.625, 0.625, 0.3029], ["Ge", 0.875, 0.875, 0.3029], ["Ge", 0.0, 0.0, 0.2596], ["Ge", 0.25, 0.25, 0.2596], ["Ge", 0.0, 0.5, 0.2596], ["Ge", 0.25, 0.75, 0.2596], ["Ge", 0.5, 0.0, 0.2596], ["Ge", 0.75, 0.25, 0.2596], ["Ge", 0.5, 0.5, 0.2596], ["Ge", 0.75, 0.75, 0.2596], ["Ge", 0.125, 0.375, 0.2164], ["Ge", 0.375, 0.125, 0.2164], ["Ge", 0.125, 0.875, 0.2164], ["Ge", 0.375, 0.625, 0.2164], ["Ge", 0.625, 0.375, 0.2164], ["Ge", 0.875, 0.125, 0.2164], ["Ge", 0.625, 0.875, 0.2164], ["Ge", 0.875, 0.625, 0.2164], ["Ge", 0.0, 0.25, 0.1731], ["Ge", 0.25, 0.0, 0.1731], ["Ge", 0.0, 0.75, 0.1731], ["Ge", 0.25, 0.5, 0.1731], ["Ge", 0.5, 0.25, 0.1731], ["Ge", 0.75, 0.0, 0.1731], ["Ge", 0.5, 0.75, 0.1731], ["Ge", 0.75, 0.5, 0.1731], ["Ge", 0.125, 0.125, 0.1298], ["Ge", 0.375, 0.375, 0.1298], ["Ge", 0.125, 0.625, 0.1298], ["Ge", 0.375, 0.875, 0.1298], ["Ge", 0.625, 0.125, 0.1298], ["Ge", 0.875, 0.375, 0.1298], ["Ge", 0.625, 0.625, 0.1298], ["Ge", 0.875, 0.875, 0.1298], ["Ge", 0.9953, 0.0037, 0.0845], ["Ge", 0.2523, 0.2476, 0.0857], ["Ge", 0.9954, 0.5036, 0.0848], ["Ge", 0.2454, 0.7562, 0.0878], ["Ge", 0.502, 0.9973, 0.0858], ["Ge", 0.7545, 0.2454, 0.0839], ["Ge", 0.5075, 0.4926, 0.0893], ["Ge", 0.7579, 0.7407, 0.0879], ["Ge", 0.1242, 0.3788, 0.0441], ["Ge", 0.3755, 0.1175, 0.041], ["Ge", 0.1182, 0.8748, 0.0423], ["Ge", 0.3798, 0.6258, 0.0534], ["Ge", 0.6276, 0.372, 0.0427], ["Ge", 0.8706, 0.12, 0.0344], ["Ge", 0.6266, 0.8572, 0.0477], ["Ge", 0.8707, 0.6237, 0.0372], ["Ge", 0.0256, 0.2454, 0.9965], ["Ge", 0.2273, 0.0138, 0.999], ["Ge", 0.99, 0.7639, 0.995], ["Ge", 0.2754, 0.4975, 0.0095], ["Ge", 0.4827, 0.2659, 0.0009], ["Ge", 0.7604, 0.9468, 1.0], ["Ge", 0.5124, 0.7183, 0.0064], ["Ge", 0.7221, 0.5104, 0.9951], ["O", 0.3644, 0.17, 0.8755], ["O", 0.5222, 0.7457, 0.8133], ["Al", 0.3093, 0.3032, 0.5258], ["O", 0.6192, 0.9815, 0.8766], ["O", 0.4932, 0.0599, 0.6575], ["O", 0.742, 0.0703, 0.6884], ["O", 0.0182, 0.3546, 0.7482], ["O", 0.1759, 0.3554, 0.8157], ["Y", 0.1924, 0.2479, 0.7573], ["O", 0.4104, 0.5662, 0.6162], ["O", 0.1754, 0.8345, 0.694], ["Y", 0.2685, 0.0055, 0.8519], ["O", 0.4887, 0.763, 0.6786], ["Y", 0.7499, 0.4772, 0.5066], ["O", 0.4389, 0.2332, 0.5461], ["Al", 0.3801, 0.8799, 0.5066], ["Y", 0.006, 0.4285, 0.8123], ["O", 0.1136, 0.1128, 0.8802], ["Y", 0.6631, 0.8802, 0.8191], ["O", 0.356, 0.9716, 0.5495], ["O", 0.272, 0.5728, 0.9623], ["O", 0.8271, 0.0804, 0.7857], ["O", 0.9844, 0.037, 0.6992], ["Y", 0.3046, 0.7306, 0.6611], ["O", 0.2665, 0.7878, 0.5994], ["O", 0.1127, 0.4328, 0.623], ["Y", 0.4422, 0.4655, 0.9281], ["Y", 0.0865, 0.4473, 0.5596], ["Y", 0.7947, 0.0125, 0.5745], ["O", 0.7037, 0.627, 0.5458], ["Y", 0.5171, 0.43, 0.755], ["O", 0.0218, 0.3104, 0.947], ["Y", 0.0334, 0.7992, 0.5181], ["Y", 0.6078, 0.227, 0.6679], ["O", 0.1229, 0.1366, 0.454], ["O", 0.893, 0.1724, 0.5524], ["O", 0.2947, 0.74, 0.7616], ["Y", 0.49, 0.7573, 0.748], ["O", 0.3173, 0.4472, 0.5475], ["Y", 0.0176, 0.3944, 0.6832], ["Y", 0.4997, 0.3896, 0.5852], ["O", 0.7087, 0.4684, 0.7952], ["O", 0.8629, 0.825, 0.5521], ["O", 0.1614, 0.2678, 0.5376], ["O", 0.8897, 0.2818, 0.8356], ["O", 0.3789, 0.3876, 0.9925], ["O", 0.3051, 0.0881, 0.7272], ["O", 0.6108, 0.2624, 0.7353], ["O", 0.195, 0.2926, 0.6891], ["Y", 0.8557, 0.9446, 0.7403], ["O", 0.0225, 0.847, 0.7596], ["O", 0.0953, 0.6646, 0.4536], ["O", 0.6575, 0.5995, 0.4483], ["O", 0.4379, 0.7872, 0.9668], ["O", 0.4545, 0.9561, 0.4692], ["O", 0.803, 0.7868, 0.788], ["O", 0.9113, 0.0325, 0.6245], ["Y", 0.5455, 0.8156, 0.908], ["O", 0.6715, 0.9382, 0.9564], ["O", 0.9771, 0.4753, 0.8786], ["O", 0.5952, 0.6023, 0.9802], ["O", 0.8882, 0.8754, 0.9759], ["Y", 0.4764, 0.1049, 0.7659], ["Y", 0.3069, 0.1376, 0.6646], ["O", 0.9376, 0.502, 0.4823], ["O", 0.8839, 0.2687, 0.6589], ["O", 0.6744, 0.1598, 0.6064], ["O", 0.1163, 0.6387, 0.5477], ["Y", 0.5141, 0.0568, 0.5862], ["O", 0.4492, 0.4626, 0.6962], ["O", 0.2488, 0.9651, 0.9496], ["O", 0.5895, 0.1781, 0.8181], ["O", 0.2039, 0.6555, 0.881], ["Y", 0.2935, 0.4332, 0.6566], ["Y", 0.1222, 0.5241, 0.9152], ["Y", 0.2075, 0.9345, 0.7583], ["Y", 0.2644, 0.7685, 0.9329], ["O", 0.7533, 0.8065, 0.4756], ["O", 0.7682, 0.447, 0.9502], ["Y", 0.858, 0.6511, 0.5859], ["Y", 0.5772, 0.5751, 0.6636], ["O", 0.4673, 0.63, 0.8953], ["Y", 0.9796, 0.1065, 0.8301], ["O", 0.2068, 0.5822, 0.6878], ["O", 0.4299, 0.5208, 0.8097], ["O", 0.6325, 0.0403, 0.5327], ["O", 0.2165, 0.016, 0.6252], ["Y", 0.7926, 0.9868, 0.9055], ["O", 0.7553, 0.6288, 0.6409], ["O", 0.5335, 0.3888, 0.8763], ["O", 0.2702, 0.3926, 0.9037], ["O", 0.9918, 0.9653, 0.4805], ["O", 0.0691, 0.7079, 0.9538], ["O", 0.7607, 0.2928, 0.4721], ["O", 0.5065, 0.25, 0.949], ["Y", 0.6502, 0.8018, 0.5326], ["O", 0.106, 0.9434, 0.5548], ["O", 0.9628, 0.7511, 0.6367], ["O", 0.6155, 0.6064, 0.7314], ["Y", 0.5902, 0.576, 0.8459], ["Y", 0.5985, 0.2156, 0.506], ["O", 0.3228, 0.2825, 0.4726], ["Y", 0.7399, 0.2513, 0.789], ["O", 0.9266, 0.5948, 0.7057], ["Al", 0.8602, 0.6987, 0.6718], ["O", 0.7846, 0.8088, 0.6979], ["O", 0.9929, 0.6125, 0.7897], ["Y", 0.8645, 0.3394, 0.9044], ["O", 0.892, 0.4651, 0.5662], ["Al", 0.2397, 0.9315, 0.5816], ["Y", 0.1054, 0.6773, 0.7336], ["O", 0.7656, 0.1718, 0.9042], ["Y", 0.3191, 0.6425, 0.5581], ["O", 0.3723, 0.9766, 0.7982], ["Y", 0.0511, 0.9199, 0.6491], ["O", 0.6852, 0.744, 0.8708], ["O", 0.4133, 0.2796, 0.6334], ["O", 0.5882, 0.9265, 0.7493], ["O", 0.5461, 0.4239, 0.4827], ["O", 0.9012, 0.9387, 0.8547], ["Y", 0.8006, 0.3089, 0.5948], ["O", 0.1495, 0.1497, 0.9848], ["O", 0.3831, 0.2837, 0.7757], ["Y", 0.7962, 0.6152, 0.759], ["O", 0.664, 0.3515, 0.5484], ["Y", 0.2188, 0.2089, 0.919], ["Y", 0.355, 0.3557, 0.8374], ["Y", 0.5659, 0.1805, 0.8845], ["Al", 0.8802, 0.1142, 0.6685], ["O", 0.1694, 0.8516, 0.8263], ["O", 0.4556, 0.7569, 0.5263], ["Y", 0.0525, 0.1158, 0.526], ["O", 0.2475, 0.8132, 0.4862], ["O", 0.611, 0.1342, 0.4413], ["O", 0.1335, 0.0904, 0.7919], ["O", 0.6356, 0.9025, 0.6009], ["Y", 0.6263, 0.9141, 0.6711], ["Y", 0.3253, 0.7188, 0.8319], ["O", 0.3641, 0.8533, 0.8828], ["O", 0.6382, 0.3975, 0.6338], ["Y", 0.9866, 0.7872, 0.822]]}, "definitions": "The barrier for holes is the channel's valence edge less the insulator's, and that for electrons is the insulator's conduction edge less the channel's. By our own rule, the glass's valence edge passes over one filled level for every 20 anions, which in oxides usually puts it 0.2 to 0.7 eV under the highest, and with nitrogen can put it further. Its conduction edge passes over up to as many empty levels that are spread over fewer than ten atoms.", "run_times": ["r²SCAN and HSE06 on the channel's crystal in our DFT code (8 atoms): 44 s on 16 vCPUs (Intel Xeon).", "melt, quench and vibrations of the glass with PET-MAD, 6 runs (100 atoms): 1,407 to 1,757 s each on 4 vCPUs (AMD EPYC).", "r²SCAN relaxation of the glass in our DFT code, 6 runs (100 atoms): 154 to 314 s each on 16 vCPUs (AMD EPYC).", "levels of the glass in our DFT code, once with HSE06 and twice with dielectric-dependent PBE0, 6 runs (100 atoms): 286 to 358 s each on 16 vCPUs (AMD EPYC, Intel Xeon).", "melt and quench of the insulator on the channel with PET-MAD, 10 runs (229 atoms): 893 to 1,689 s each on 16 vCPUs (AMD EPYC).", "r²SCAN relaxation of the stack in our DFT code, 10 runs (229 atoms): 256 to 777 s each on 16 vCPUs (AMD EPYC, Intel Xeon)."]}